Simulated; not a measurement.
{"formula": "SrPt4B", "space_group": "P6/mmm", "property": "electric field gradients and quadrupole couplings", "method": {"name": "r²SCAN", "program": "dft", "known_error": "These runs use's own PAW data, which differ from the ground state's."}, "notes": ["The gradients are for atoms at rest. Vzz is the tensor's principal value of largest size. A coupling is the size of eQVzz/h, for the isotope's tabulated quadrupole moment Q (Stone, IAEA, INDC(NDS)-0833, 2021). A site's number counts its element's sites in the structure's order.", "Spin–orbit coupling is left out, which can move the gradients at and beside Pt. In our tests it moved some heavy elements' by next to nothing, and Bi's in Bi₂Se₃ by over half."], "caution": "Some of these results are doubtful; see the notes after them.", "structure": {"cell": {"a": 5.544, "c": 7.534}, "sites": [["Sr", "1a", 0, 0, 0], ["Sr", "1b", 0, 0, 0.5], ["Pt", "2c", "1/3", "2/3", 0], ["Pt", "6i", 0.5, 0, 0.3018], ["B", "2d", "1/3", "2/3", 0.5]], "relaxed_in": "r²SCAN", "starting_structure": "a calculated one, made by putting other elements into a structure from the Materials Project or the Crystallography Open Database and relaxing it with the learned potential PET-OMat"}, "values": {"sites": {"Sr1": {"Vzz_1e21_V_per_m2": 9.02, "asymmetry": 0.0, "isotope": "87Sr", "quadrupole_coupling_size_MHz": 66.5, "highest_NQR_line_MHz": 11.1}, "Sr2": {"Vzz_1e21_V_per_m2": 7.4, "asymmetry": 0.0, "isotope": "87Sr", "quadrupole_coupling_size_MHz": 54.6, "highest_NQR_line_MHz": 9.09}, "Pt1": {"Vzz_1e21_V_per_m2": -12.0, "asymmetry": 0.0, "Vzz_axis": "along c"}, "Pt2": {"Vzz_1e21_V_per_m2": 19.9, "asymmetry": 0.99}, "B": {"Vzz_1e21_V_per_m2": -0.29, "asymmetry": 0.0, "isotope": "11B", "quadrupole_coupling_size_MHz": 0.282, "highest_NQR_line_MHz": 0.141}}}, "ground_state": {"method": "r²SCAN", "program": "dft", "energy_above_hull_meV_per_atom": 0, "magnetic_order": "none"}, "notes_on_the_results": {"notes": ["By Löwdin's projections in the DFT code, Pt1's d orbitals hold 9.11 electrons, and dxy + dx²−y² − (dxz + dyz)/2 − dz² is +0.22, with z along the axis of Vzz; Pt2's d orbitals hold 8.90 electrons, and dxy + dx²−y² − (dxz + dyz)/2 − dz² is −0.22, with z along the axis of Vzz. These counts move charge from anions to cations, so they compare only between sites with like neighbours, and to about 0.03 electron. A positive imbalance makes Vzz more positive, but uneven p orbitals, which aren't counted, often outweigh it.", "The gradient at Pt1 and Pt2 is what is left of large parts that cancel.", "At Sr1, Sr2 and B, a coarser mesh of k-points may change the gradient by up to a quarter, or by 0.04 × 10²¹ V/m² where it is small.", "We haven't compared a gradient at Pt1 and Pt2 with measurement, so the known error doesn't cover it.", "Where the asymmetry is near 1, Vzz's sign and axis say little."]}, "run_times": {"this_property": ["r²SCAN single point with electric field gradients (12 atoms, 1,296 k-points): 44 s on 4 vCPUs (Intel Xeon).", "r²SCAN single point with electric field gradients on a coarser k-mesh as a check (12 atoms, 567 k-points): 54 s on 4 vCPUs (Intel Xeon).", "r²SCAN single point (12 atoms, 567 k-points): 47 s on 4 vCPUs (AMD EPYC).", "Together these used 9.7 vCPU-minutes."]}}